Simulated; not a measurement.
{"step": "NH3* → NH2* + H*", "covered_by": "NH*, 6 in the cell, or 5.8 a nm²", "face": "Ir(111)", "about": "Part of a network of reactions for the thermal atomic layer deposition of Ir on itself. The slab was cut from the crystal at rev-vdW-DF2's lattice (a = 3.859 Å), and is 11.1 Å thick, with its lowest 67% of atoms held. In rev-vdW-DF2's tests of this slab with Cl, CO and an adatom, a finer k-mesh than the energies' moved an energy of adsorption by up to 0.02 eV (1.0%), a wider cell (where the site was the same) by 0.05 eV (2.3%), and more held layers by 0.06 eV (2.9%), where the percentages are of those energies' mean size.", "method": "Plane-wave PAW DFT in our DFT code. rev-vdW-DF2 made the structures and vibrations, from starts that learned potentials proposed, and r²SCAN+rVV10, optB88-vdW and RPBE are single points on those structures. optB88-vdW is close kin to rev-vdW-DF2, so their agreement shows little. RPBE has no dispersion, so it binds large fragments too weakly, to the slab and to each other. A star marks what is adsorbed. Energies are electronic, with no zero-point energy unless they say so. PET-MAD ran with D3 dispersion. The slab is Ir96, with its lowest 64 atoms held, in a cell of 1.03 nm² by 27.5 Å, with a dipole correction. Its k-mesh is 2×2 shifted for structures and 3×3 shifted for energies, which are extrapolated from a Gaussian smearing of 0.2 eV. Each energy had a search for lower electronic states. rev-vdW-DF2's also tested for a magnet, and the other methods have spin only where it found one. In a bond or a structure the slab's atoms are marked (s) and the layer's (l), and z is from the slab's highest atom under the layer alone. Atoms count as bonded within 1.22 times the sum of their covalent radii plus 0.1 Å, and hollows of different stacking aren't told apart. Wavenumbers are with the slab held still, so by the reduced mass the stretch of a bond to one of its atoms is too low, by up to about half where that atom is much the lighter. The layer is held still too, so the stretch of a heavy atom's bond to one of its light atoms can be several times too low. The layer's copies are spectators, and whatever the equation names is added to them. Every structure has that same count, which stay whole on the slab but are arranged anew, and its energy is taken against the layer alone, as its own search arranged it, which needn't be the lowest way. What is added can squeeze the spectators into the rest of a small cell, which can cost more than on a wide face at this coverage. Only a metal atom that is added, bare or in a complex, may bond to spectators, and not if one of its ligands is their like. Any other bond to one counts as another species, and so as another step. Whether such a layer would form, or last at a process's temperature, isn't tested here. Each reactant and product is at its lowest found, in a cell of its own with the whole layer.", "the_layer_alone_in_rev-vdW-DF2": {"copies_by_their_bonds": {"N to 3 Ir": 6}}, "search": "The learned potential PET-MAD began 18 scans and 40 guesses with the bonds half made, tried tops in 64 further arrangements of the spectators, and refined the lowest. DFT tried 3 of its lowest paths, and a lower one may exist. Moves between sites, of the spectators too, are taken to be faster than the step.", "known_errors": ["Against 15 barriers of small molecules on Ru, Rh, Ir and NiAl, derived from measurements (three are those of functionals that match molecular beams, one of them RPBE), the mean absolute error was 0.41 eV (46% of the mean size) in rev-vdW-DF2, 0.50 (55%) in r²SCAN+rVV10, 0.35 (39%) in optB88-vdW and 0.16 (18%) in RPBE. On average rev-vdW-DF2 put the 7 from the gas 0.56 eV (77%) too low, the 5 splittings on the surface 0.29 eV (31%) too low and the 3 recombinations 0.28 eV (22%) too high. In rev-vdW-DF2, 29 differences between them of over 0.2 eV (0.87 on average) were 58% off, and 86% had the right sign. So rev-vdW-DF2 missed our pass mark (0.2 eV and 25%, with differences under 50% off and 85% right in sign). RPBE met it. Trends between faces are barely tested. No measured case had a halogen, a precursor or a large ligand, or was on Mo or a silicide.", "That check is of clean faces. Among spectators only two values were checked, water's binding among O on Ru and CO's barrier to burning among O on Rh (with 0.44 of a layer, against the measured 0.5), and the mean absolute error was 0.18 eV (20% of the mean size) in rev-vdW-DF2, 0.33 (37%) in r²SCAN+rVV10, 0.18 (21%) in optB88-vdW and 0.27 (30%) in RPBE. These are too few for a pass.", "A lower arrangement may exist. A fragment that is no step's reactant has seldom had such a start.", "Of 161 random states and tops on covered faces, a search twice as long from another seed found one lower by over 0.1 eV for 29 (18%), by 1.12 eV at most, and only a higher one for 25. It found one for 1 of the 2 that had none.", "In 14 random cases with no spin in the narrower cells, VASP's r²SCAN+rVV10 gave the saddles' heights over their two ends within 0.008 eV of this program's on average (1.0% of their mean size), and 0.04 eV at worst."], "outcome": "The top is a saddle that was converged on DFT's forces, with a negative curvature along its mode. DFT relaxations from its two sides gave the structures before and after it. Those could stop at 0.05 eV/Å, so either may be a shelf and no true minimum.", "top_above_the_reactants_eV": {"covered": {"rev-vdW-DF2": 1.05, "r²SCAN+rVV10": 1.11, "optB88-vdW": 1.07, "RPBE": 1.09, "range": "0.06 eV, 6% of their mean size (0.06 eV without RPBE)"}, "clean": {"rev-vdW-DF2": 1.32, "r²SCAN+rVV10": 1.41, "optB88-vdW": 1.33, "RPBE": 1.38}}, "top_above_the_free_molecule_eV": {"covered": {"rev-vdW-DF2": 0.39, "r²SCAN+rVV10": 0.28, "optB88-vdW": 0.45, "RPBE": 1.05, "range": "0.77 eV, 142% of their mean size (0.17 eV without RPBE)", "signs": "agree"}, "clean": {"rev-vdW-DF2": 0.01, "r²SCAN+rVV10": -0.07, "optB88-vdW": 0.05, "RPBE": 0.64}}, "top_above_the_products_eV": {"covered": {"rev-vdW-DF2": 0.72, "r²SCAN+rVV10": 0.85, "optB88-vdW": 0.71, "RPBE": 0.64, "range": "0.21 eV, 29% of their mean size (0.14 eV without RPBE)"}, "clean": {"rev-vdW-DF2": 1.02, "r²SCAN+rVV10": 1.16, "optB88-vdW": 1.0, "RPBE": 0.94}}, "reaction_energy_eV": {"covered": {"rev-vdW-DF2": 0.32, "r²SCAN+rVV10": 0.26, "optB88-vdW": 0.36, "RPBE": 0.45, "range": "0.19 eV, 55% of their mean size (0.10 eV without RPBE)", "signs": "agree"}, "clean": {"rev-vdW-DF2": 0.3, "r²SCAN+rVV10": 0.25, "optB88-vdW": 0.33, "RPBE": 0.44}}, "rise_of_the_top_from_the_clean_face_eV": {"rev-vdW-DF2": 0.38, "r²SCAN+rVV10": 0.35, "optB88-vdW": 0.4, "RPBE": 0.41, "range": "0.06 eV, 16% of their mean size (0.05 eV without RPBE)", "signs": "agree"}, "rates": {"about": "By transition-state theory, at kT/h over the highest in free energy of the top and the two sides, with no tunnelling, diffusion or count of equivalent paths. Where two fragments meet, a constant is per site, and is to be multiplied by both coverages. The adsorbate's atoms vibrate harmonically on a rigid slab, with imaginary modes and those under 50 cm⁻¹ raised to that, which understates the entropy of what is loosely bound. They leave out the layer's own vibrations and the entropy of its arrangements.", "°C": [200, 300, 400], "forward": {"rev-vdW-DF2_zero_point_change_to_the_top_eV": -0.21, "rev-vdW-DF2_prefactor_over_the_top_at_300_°C_per_s": "2.1e+12", "log10_rate_constant_per_s": {"rev-vdW-DF2": [3.4, 5.0, 6.1], "r²SCAN+rVV10": [2.7, 4.4, 5.6], "optB88-vdW": [3.2, 4.8, 6.0], "RPBE": [2.9, 4.6, 5.8], "range": [0.7, 0.6, 0.5], "range_without_RPBE": [0.7, 0.6, 0.5]}}, "backward": {"rev-vdW-DF2_zero_point_change_to_the_top_eV": -0.1, "rev-vdW-DF2_prefactor_over_the_top_at_300_°C_per_s": "1.6e+13", "log10_rate_constant_per_s": {"rev-vdW-DF2": [6.5, 7.7, 8.6], "r²SCAN+rVV10": [5.1, 6.6, 7.6], "optB88-vdW": [6.6, 7.9, 8.7], "RPBE": [7.4, 8.4, 9.2], "range": [2.3, 1.8, 1.6], "range_without_RPBE": [1.5, 1.3, 1.1]}}, "from_the_gas": {"about": "Of an ideal gas that is trapped at every collision, and then either leaves or takes this step, on 15 sites a nm². It assumes a free way to where the path begins, which may be a ready hole in the layer, so the real chance may be orders of magnitude lower.", "collisions_per_site_and_s_at_10_Pa": [20000.0, 18000.0, 16000.0], "log10_chance_per_collision_if_the_way_in_is_free": {"rev-vdW-DF2": [-6.5, -5.8, -5.4], "r²SCAN+rVV10": [-5.3, -4.9, -4.5], "optB88-vdW": [-7.1, -6.4, -5.8], "RPBE": [-13.5, -11.6, -10.3], "range": [8.2, 6.7, 5.8], "range_without_RPBE": [1.8, 1.5, 1.3]}}}, "in_rev-vdW-DF2": {"apart": {"NH3*": "N to 1 Ir", "H*": "H to 1 Ir", "NH2*": "N to 2 Ir"}, "along_the_path": {"before": {"eV_against_the_top_on_the_structures_mesh": -1.05, "parting_N1–H2_Å": 1.03, "bonded": "N to 1 Ir"}, "top": {"eV_against_the_top_on_the_structures_mesh": 0.0, "parting_N1–H2_Å": 1.64, "bonded": "N to 1 Ir; H to 1 Ir"}, "after": {"eV_against_the_top_on_the_structures_mesh": -0.09, "parting_N1–H2_Å": 2.34, "bonded": "N to 1 Ir; H to 1 Ir"}}, "at_the_top": {"bonds_to_the_slab_Å": {"N1–Ir(s)": [2.08], "H2–Ir(s)": [1.69]}, "own_bonds_Å": {"N1–H3": 1.02, "N1–H4": 1.02}, "bader_charge_e": -0.17, "bader_charges_e": {"N1": -0.98, "H2": 0.15, "H3": 0.33, "H4": 0.34}, "work_function_eV": {"the_layer_alone": 3.56, "with_it": 3.4}, "wavenumbers_cm-1": "527i 176 262 396 445 633 760 812 1312 1446 3329 3446", "to_the_nearest_spectators_Å": ["H2–N(l) 2.50", "H3–N(l) 2.69", "H3–N(l) 3.01"], "structure_Å": "N1 0.00 0.00 1.92; H2 0.84 1.32 1.42; H3 -0.92 0.13 2.35; H4 0.47 -0.80 2.35; Ir(s) -0.10 -0.19 -0.15; Ir(s) 1.15 2.14 -0.02; N(l) 1.12 3.79 1.15; N(l) -2.90 1.49 1.15; N(l) -2.89 -1.79 1.15"}}, "run_times": ["a search for a fragment's layers with the learned potential PET-MAD (136 atoms): 1,955 s on 16 vCPUs (AMD EPYC).", "anneals by molecular dynamics, and relaxations with a learned potential, and not DFT (108 atoms): 122 s on one shared H100.", "relaxations with a learned potential, and not DFT (108 atoms): 1 s on one shared H100.", "rev-vdW-DF2 relaxation of a slab in our DFT code, 5 runs (108 atoms): 86 to 89 s each on 16 vCPUs (AMD EPYC).", "rev-vdW-DF2 single point on a slab in our DFT code, with a search for lower electronic states, 3 runs (108 to 112 atoms): 45 to 1,653 s each on 16 vCPUs (AMD EPYC, Intel Xeon).", "a search for a fragment's poses with the learned potential PET-MAD (100 atoms): 77 s on 16 vCPUs (AMD EPYC).", "a search for a step's saddles with the learned potential PET-MAD, 2 runs (100 to 112 atoms): 969 to 1,350 s each on 16 vCPUs (AMD EPYC).", "a search for a fragment's poses among spectators with the learned potential PET-MAD (112 atoms): 162 s on 16 vCPUs (Intel Xeon).", "rev-vdW-DF2 search for a saddle and its ends in our DFT code, with the learned potential PET-MAD choosing the steps (112 atoms): 913 s on 16 vCPUs (AMD EPYC).", "r²SCAN+rVV10 single point on a slab in our DFT code, with a search for lower electronic states, 2 runs (108 to 112 atoms): 196 to 870 s each on 16 vCPUs (AMD EPYC, Intel Xeon).", "optB88-vdW single point on a slab in our DFT code, with a search for lower electronic states, 2 runs (108 to 112 atoms): 63 to 88 s each on 16 vCPUs (AMD EPYC).", "RPBE single point on a slab in our DFT code, with a search for lower electronic states, 2 runs (108 to 112 atoms): 55 to 67 s each on 16 vCPUs (AMD EPYC).", "rev-vdW-DF2 force constants of an adsorbate by finite differences in our DFT code (112 atoms): 569 s on 16 vCPUs (AMD EPYC)."]}